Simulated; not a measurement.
{"material": "amorphous Hf₄₈Y₃₃Si₁₉ oxide", "family": "amorphous high-κ oxides", "design": {"base": "Hf", "second": "Y", "second_percent": 33, "third": "Si", "third_percent": 19, "fourth": null, "fourth_percent": 0, "nitrogen": 0}, "nominal_atomic_percent": {"Hf": 16.93, "O": 64.73, "Si": 6.7, "Y": 11.64}, "method": "One cell of this glass, which learned potentials quenched from the melt and DFT then relaxed. One cell's values scatter about the glass's. Springs kept the hot anions from pairing. So fast a quench leaves more disorder than a real glass has, and the composition may really crystallise or unmix. VASP then calculated the cells in r²SCAN+rVV10 at one k-point, without spin. A learned potential proposes how the ions follow a strain or a field, and directions in which it slides are pinned. That can leave one cell's modulus a fifth too high. The moduli are Voigt's averages, an upper bound. Neighbours are counted within 1.32 times the cation's usual distance to its three nearest anions, and their means are over the cations. The mean bond length averages each kind of bond's median. The formation energy is from the elements' crystals and molecules, with no correction. The electrons' responses are plain r²SCAN's. The spectrum is of independent electrons on a finer mesh, with the empty bands raised by HSE06's shift. Tauc's line is fitted where α is 30,000 to 200,000 per cm, and no gap is given where it ends well below the cells' lowest transitions. The index is at 633 nm, from ε∞ in a finite field, with that spectrum's dispersion.", "check_against_measurements": {"summary": "Against measurements on dense films and bulk glasses of oxides and oxynitrides, this method's mean error, and its root-mean-square error in a change, were: density 1% low and 5% (45 cases); Young's modulus 18% low and 21% (29 cases); index 1% high and 3% (34 cases); dielectric constant κ 3% low and 37% (76 cases); Tauc gap 13% low and 23% (31 cases, and 1 with no value). Over amorphous materials of all sorts, they were 1% high and 2% for 50 bond lengths, and 1% high and 13% for 53 coordination numbers. No formation energy or thermal conductivity was compared.", "properties": {"density": {"bar": "met", "least_change_taken_as_resolved": "12%"}, "Young's modulus": {"bar": "missed, with an error in a change of 21% (23% among films), against a bar of 11% and 64% for predicting no change", "least_change_taken_as_resolved": "26%"}, "refractive index": {"bar": "missed, with an error in a change of 4.1% among films, against a bar of 3.5% and 19% for predicting no change", "least_change_taken_as_resolved": "7%"}, "dielectric constant κ": {"bar": "missed, with an error in a change of 37% (45% among films), against a bar of 15% and 90% for predicting no change", "least_change_taken_as_resolved": "57%"}, "Tauc gap": {"bar": "missed, with an error in a change of 23%, against a bar of 9% and 39% for predicting no change", "least_change_taken_as_resolved": "26%"}, "mean bond length": {"bar": "missed, with an error in a change of 2.7% among films, against a bar of 2% and 22% for predicting no change", "least_change_taken_as_resolved": "4%"}, "mean coordination number": {"bar": "missed, with an error in a change of 13% (15% among films), against a bar of 10% and 69% for predicting no change", "least_change_taken_as_resolved": "17%"}}}, "atoms_in_the_cell": {"Hf": 17, "O": 63, "Si": 7, "Y": 10}, "density_g_per_cm3": 6.665, "youngs_modulus_gpa": 121.912, "mean_coordination": 6.059, "mean_bond_length_angstrom": 2.118, "formation_energy_ev_per_atom": -3.586, "bulk_modulus_gpa": 114.399, "shear_modulus_gpa": 46.095, "failures": [], "structure_from_the_learned_potential": {"cubic_cell_side_angstrom": 10.868, "positions_angstrom": {"Hf": [[1.245, 6.542, 0.815], [9.451, 5.764, 2.298], [3.04, 1.96, 9.055], [5.34, 9.499, 5.582], [1.47, 6.633, 8.686], [3.483, 7.231, 3.051], [5.041, 2.179, 1.505], [2.138, 0.99, 2.577], [4.99, 6.266, 6.921], [6.502, 0.333, 8.529], [3.052, 9.691, 8.117], [7.253, 6.992, 4.546], [2.217, 8.954, 5.347], [5.518, 9.793, 2.496], [5.745, 8.077, 10.356], [6.983, 3.601, 6.653], [8.013, 8.353, 7.521]], "O": [[6.07, 6.163, 0.206], [8.682, 7.024, 6.195], [9.044, 7.132, 3.708], [6.727, 9.208, 9.004], [4.024, 9.081, 3.95], [1.246, 2.671, 9.377], [7.642, 0.47, 10.198], [10.665, 5.949, 9.917], [2.977, 5.539, 7.648], [9.42, 9.647, 7.112], [3.005, 2.94, 7.208], [9.864, 10.867, 4.662], [3.923, 0.271, 1.666], [8.94, 3.87, 6.435], [5.095, 6.857, 8.844], [6.579, 5.266, 5.526], [1.016, 2.04, 3.97], [2.152, 7.11, 4.565], [6.367, 7.779, 6.327], [4.182, 2.675, 10.496], [0.22, 4.936, 1.47], [5.541, 0.323, 4.242], [6.732, 10.38, 6.755], [5.615, 4.531, 7.907], [5.297, 4.263, 1.466], [5.397, 2.742, 5.508], [6.96, 9.185, 0.935], [7.212, 2.372, 8.441], [10.365, 7.444, 1.577], [0.249, 5.682, 7.422], [7.065, 3.494, 0.09], [8.444, 5.583, 0.457], [9.454, 2.503, 9.902], [1.534, 4.263, 5.462], [2.115, 0.142, 9.427], [8.42, 7.24, 9.156], [1.246, 2.345, 1.397], [4.117, 9.079, 9.671], [3.986, 5.015, 5.528], [1.946, 8.113, 1.988], [6.335, 2.565, 3.135], [2.746, 5.596, 2.177], [4.575, 0.61, 8.539], [7.65, 1.882, 5.339], [3.521, 10.567, 6.292], [0.067, 2.059, 6.662], [4.559, 8.361, 1.352], [5.314, 6.608, 3.667], [1.435, 8.045, 10.203], [4.004, 8.211, 6.537], [6.667, 8.899, 3.967], [1.775, 10.392, 3.941], [7.402, 5.183, 2.581], [6.492, 0.589, 1.609], [10.19, 4.599, 3.864], [8.474, 4.607, 8.998], [3.591, 2.617, 2.86], [1.006, 10.42, 6.506], [9.205, 10.699, 1.393], [0.086, 8.572, 5.103], [1.772, 8.258, 7.523], [1.042, 10.626, 1.348], [2.513, 5.689, 10.225]], "Si": [[10.417, 9.964, 5.88], [7.72, 10.666, 0.786], [6.252, 1.74, 4.539], [6.819, 4.95, 1.041], [9.053, 5.941, 9.831], [8.011, 3.139, 9.674], [2.789, 4.419, 6.44]], "Y": [[10.615, 6.257, 5.41], [4.523, 4.949, 9.933], [10.607, 9.361, 2.739], [0.181, 1.296, 10.794], [1.916, 1.415, 5.814], [1.433, 4.0, 2.989], [2.683, 9.454, 0.438], [10.535, 3.628, 8.055], [5.209, 4.415, 3.782], [9.761, 2.406, 4.926]]}}, "structure_relaxed_by_dft": {"cubic_cell_side_angstrom": 10.851, "positions_angstrom": {"Hf": [[1.232, 6.538, 0.809], [9.429, 5.76, 2.3], [3.048, 1.963, 9.044], [5.334, 9.479, 5.571], [1.466, 6.628, 8.668], [3.474, 7.225, 3.027], [5.043, 2.169, 1.506], [2.134, 0.998, 2.569], [4.986, 6.257, 6.902], [6.489, 0.339, 8.495], [3.019, 9.693, 8.102], [7.251, 6.983, 4.536], [2.224, 8.922, 5.341], [5.505, 9.772, 2.492], [5.729, 8.066, 10.33], [6.969, 3.597, 6.638], [7.993, 8.354, 7.509]], "O": [[6.059, 6.164, 0.213], [8.678, 7.033, 6.182], [9.042, 7.148, 3.695], [6.703, 9.206, 8.983], [4.019, 9.059, 3.942], [1.257, 2.677, 9.364], [7.597, 0.49, 10.183], [10.64, 5.959, 9.901], [2.975, 5.528, 7.644], [9.433, 9.644, 7.166], [3.001, 2.931, 7.196], [9.868, 0.01, 4.694], [3.926, 0.27, 1.656], [8.935, 3.854, 6.434], [5.099, 6.841, 8.822], [6.57, 5.261, 5.518], [1.0, 2.044, 3.95], [2.13, 7.083, 4.544], [6.359, 7.768, 6.314], [4.187, 2.664, 10.484], [0.208, 4.929, 1.458], [5.526, 0.317, 4.23], [6.744, 10.358, 6.73], [5.608, 4.518, 7.895], [5.282, 4.258, 1.456], [5.376, 2.732, 5.502], [6.939, 9.173, 0.921], [7.186, 2.369, 8.422], [10.337, 7.431, 1.555], [0.254, 5.662, 7.413], [7.066, 3.475, 0.107], [8.425, 5.575, 0.46], [9.442, 2.466, 9.863], [1.521, 4.258, 5.455], [2.107, 0.15, 9.439], [8.369, 7.226, 9.144], [1.244, 2.342, 1.376], [4.088, 9.048, 9.642], [3.975, 5.008, 5.517], [1.92, 8.116, 1.993], [6.322, 2.569, 3.128], [2.751, 5.587, 2.16], [4.556, 0.596, 8.515], [7.638, 1.881, 5.327], [3.532, 10.535, 6.282], [0.089, 2.039, 6.648], [4.539, 8.341, 1.345], [5.302, 6.604, 3.669], [1.415, 8.042, 10.179], [3.999, 8.176, 6.509], [6.659, 8.883, 3.958], [1.799, 10.404, 3.965], [7.385, 5.179, 2.592], [6.497, 0.587, 1.633], [10.171, 4.601, 3.86], [8.462, 4.589, 8.991], [3.584, 2.613, 2.867], [1.038, 10.402, 6.537], [9.195, 10.669, 1.38], [0.095, 8.57, 5.123], [1.777, 8.23, 7.491], [1.036, 10.611, 1.36], [2.513, 5.703, 10.212]], "Si": [[10.417, 9.957, 5.916], [7.705, 10.653, 0.782], [6.241, 1.734, 4.53], [6.809, 4.945, 1.044], [9.027, 5.932, 9.815], [7.998, 3.115, 9.661], [2.78, 4.411, 6.434]], "Y": [[10.623, 6.245, 5.402], [4.515, 4.948, 9.929], [10.596, 9.326, 2.736], [0.193, 1.26, 10.746], [1.929, 1.403, 5.782], [1.428, 3.996, 2.973], [2.671, 9.448, 0.436], [10.531, 3.608, 8.036], [5.183, 4.41, 3.77], [9.754, 2.399, 4.916]]}}, "run_times": ["melt and quench on the learned potential PET-MAD-S 1.6 (with VASP's single points, to correct its pressure), 6 runs (97 to 102 atoms): 5,770 to 8,159 s each on 4 vCPUs (AMD EPYC, Intel Xeon).", "r²SCAN+rVV10 relaxation in VASP, 6 runs (97 to 102 atoms): 329 to 1,253 s each on 16 vCPUs (AMD EPYC, Intel Xeon).", "r²SCAN response to a field in VASP, 4 runs (99 to 102 atoms): 1,297 to 1,896 s each on 16 vCPUs (AMD EPYC).", "r²SCAN+rVV10 force constants in VASP, 4 runs (99 to 102 atoms): 347 to 1,734 s each on 16 vCPUs (AMD EPYC, Intel Xeon).", "r²SCAN+rVV10 elastic constants in VASP, 6 runs (97 to 102 atoms): 795 to 1,240 s each on 16 vCPUs (AMD EPYC, Intel Xeon).", "HSE06 levels in VASP, 4 runs (99 to 102 atoms): 286 to 381 s each on 16 vCPUs (AMD EPYC).", "r²SCAN optical spectrum in VASP, 4 runs (99 to 102 atoms): 429 to 1,627 s each on 16 vCPUs (AMD EPYC, Intel Xeon)."]}